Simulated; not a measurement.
{"formula": "CaCo(PO4)2", "space_group": "C2/m", "property": "electric field gradients and quadrupole couplings", "method": {"name": "r²SCAN+U (U = 2.3 eV on Co)", "program": "dft", "known_error": "In our tests on 74 crystals, none a known magnet or with a U, 83 quadrupole couplings lay typically 10% from the measured ones, but small ones can be far off, and in four salts with nearly degenerate d orbitals Fe's Mössbauer splittings were mostly 1.6 to 3 times too large."}, "notes": ["The gradients are for atoms at rest. Vzz is the tensor's principal value of largest size. A coupling is the size of eQVzz/h, for the isotope's tabulated quadrupole moment Q (Stone, IAEA, INDC(NDS)-0833, 2021). A site's number counts its element's sites in the structure's order.", "The gradients are those of the magnetic state, whose order, uneven filling of the orbitals or slight distortion can give a site a gradient or an asymmetry that the structure's symmetry forbids. Where it makes a site's atoms differ, the largest is given. An NQR line leaves out the hyperfine field of that order, which would split it.", "The remaining notes are on the crystal's structure and ground state.", "r²SCAN+U can choose the wrong magnetic order, or give one to a crystal that really has none."], "caution": "Some of these results are doubtful; see the notes after them.", "structure": {"cell": {"a": 7.834, "b": 5.276, "c": 6.972, "beta": 93.13}, "sites": [["Ca", "2a", 0, 0, 0], ["Co", "2c", 0, 0, 0.5], ["P", "4i", 0.3648, 0, 0.725], ["O", "4i", 0.2329, 0, 0.5529], ["O", "4i", 0.2876, 0, 0.9216], ["O", "8j", 0.0272, 0.2572, 0.2854]], "relaxed_in": "r²SCAN+U (U = 2.3 eV on Co)", "starting_structure": "a calculated one from the Open Quantum Materials Database"}, "values": {"sites": {"Ca": {"Vzz_1e21_V_per_m2": -3.55, "asymmetry": 0.84, "isotope": "43Ca", "quadrupole_coupling_size_MHz": 3.5, "highest_NQR_line_MHz": 0.694}, "Co": {"Vzz_1e21_V_per_m2": 14.1, "asymmetry": 0.28, "Vzz_axis": "at 19° to its shortest bond (to O)", "isotope": "59Co", "quadrupole_coupling_size_MHz": 143, "highest_NQR_line_MHz": 30.4}, "P": {"Vzz_1e21_V_per_m2": 1.27, "asymmetry": 0.08}, "O1": {"Vzz_1e21_V_per_m2": 9.46, "asymmetry": 0.41, "isotope": "17O", "quadrupole_coupling_size_MHz": 5.86, "highest_NQR_line_MHz": 1.7}, "O2": {"Vzz_1e21_V_per_m2": -6.03, "asymmetry": 0.7, "isotope": "17O", "quadrupole_coupling_size_MHz": 3.73, "highest_NQR_line_MHz": 1.04}, "O3": {"Vzz_1e21_V_per_m2": 8.35, "asymmetry": 0.71, "isotope": "17O", "quadrupole_coupling_size_MHz": 5.17, "highest_NQR_line_MHz": 1.44}}}, "ground_state": {"method": "r²SCAN+U", "program": "dft", "energy_above_hull_meV_per_atom": 98, "magnetic_order": "ferromagnetic"}, "notes_on_the_results": {"notes": ["By Löwdin's projections, Co's d orbitals hold 6.82 electrons, and dxy + dx²−y² − (dxz + dyz)/2 − dz² is +0.70, with z along the axis of Vzz. These counts move charge from anions to cations, so they compare only between sites with like neighbours, and to about 0.03 electron. A positive imbalance makes Vzz more positive, but uneven p orbitals, which aren't counted, often outweigh it.", "At Ca, P, O1, O2 and O3, a coarser mesh of k-points may change the gradient by up to a quarter, or by 0.04 × 10²¹ V/m² where it is small.", "Where the asymmetry is near 1, Vzz's sign and axis say little.", "The remaining notes are on the crystal's structure and ground state.", "The electrons with a U may settle in several states, and this is the lowest that a search found in this cell.", "The ground state's Fermi level lies about 0.4 eV below a gap of about 0.9 eV, with 1 hole between them for every 12 atoms.", "The crystal comes out as a metal with its U, which suits insulators: a U favours moments, and an order of charges or orbitals that would open a gap can be missed."]}, "run_times": {"this_property": ["r²SCAN+U single point with electric field gradients, 2 runs (12 atoms, spin-polarised): 46 s (675 k-points) and 73 s (1,280 k-points) on 16 vCPUs (AMD EPYC).", "r²SCAN+U single point (12 atoms, 675 k-points, spin-polarised): 56 s on 16 vCPUs (AMD EPYC).", "Together these used 47 vCPU-minutes."]}}